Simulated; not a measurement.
{"formula": "SrNiCuSi", "space_group": "P-6m2", "property": "plasma frequency and Fermi velocity", "method": {"name": "r²SCAN", "program": "The DFT code and BoltzTraP2 26.3.1", "known_error": "In our tests on 28 metals, its plasma frequencies missed the measured ones by 13% in the median and were mostly too high, most of all in the magnets Fe and FeSn, at 1.7 and 2.6 times the measured."}, "notes": ["BoltzTraP2 interpolated the bands from 120 irreducible k-points. The sums over the Fermi surface are at 300 K, without spin–orbit coupling. The plasma frequency is Drude's, unscreened. All electrons are taken to have one mean free path λ, which isn't calculated. Correlations that make electrons heavier are left out."], "structure": {"cell": {"a": 4.061, "c": 10.578}, "sites": [["Sr", "1a", 0, 0, 0], ["Sr", "1d", "1/3", "2/3", 0.5], ["Ni", "2g", 0, 0, 0.2786], ["Cu", "2h", "1/3", "2/3", 0.213], ["Si", "2i", "2/3", "1/3", 0.2589]], "relaxed_in": "r²SCAN", "starting_structure": "a calculated one from the Open Quantum Materials Database"}, "values": {"plasma_frequency_eV": 5.0, "rms_fermi_velocity_1e5_m_per_s": 6.17, "resistivity_times_mean_free_path_1e-16_ohm_m2": 13.8, "lowest_plasma_frequency_eV": 1.69, "highest_plasma_frequency_eV": 6.01, "resistivity_times_mean_free_path_along_best_axis_1e-16_ohm_m2": 9.72, "resistivity_times_mean_free_path_along_worst_axis_1e-16_ohm_m2": 82.3}, "ground_state": {"method": "r²SCAN", "program": "dft", "energy_above_hull_meV_per_atom": 7, "magnetic_order": "none"}, "notes_on_the_results": {"notes": ["The plasma frequency is 6.01 eV in the ab plane and 1.69 along c, with a root mean square of 5.00. On their own k-mesh, these sums have 0.47 states per eV and atom at the Fermi level.", "The resistivity times λ is 9.72 × 10⁻¹⁶ Ω m² in the ab plane and 82.3 along c, with a harmonic mean of 13.8."]}, "run_times": {"this_property": ["r²SCAN single point with band energies, 2 runs (8 atoms, 400 k-points): 26 s (bands at 57 k-points) and 61 s (bands at 120 k-points) on 4 vCPUs (Intel Xeon).", "r²SCAN single point with band energies (8 atoms, 400 k-points, bands at 320 k-points): 14 s on 16 vCPUs (AMD EPYC).", "BoltzTraP2, band interpolation and Boltzmann transport, 2 runs (8 atoms, 6 bands): 7 s (57 irreducible k-points) and 8 s (120 irreducible k-points) on 4 vCPUs (Intel Xeon).", "Together these used 11 vCPU-minutes."]}}